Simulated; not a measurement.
{"formula": "LaRu4P12", "space_group": "Im-3", "property": "the elastic constants, and the bulk, shear and Young's moduli", "method": {"name": "small strains, starting from the crystal as relaxed in LAK", "program": "VASP 6.6.1", "run_in": "LAK", "as_run": ["VASP strained the relaxed crystal, in LAK."], "in_general": "The cell is strained slightly along each independent direction, its atoms are relaxed, and the elastic constants are read from the stresses, in the ground state's own method and magnetic order. The moduli are Hill's means for a dense polycrystal at 0 K. They say how a perfect crystal gives at first, and nothing of when it yields or breaks. Our DFT code, VASP or ABINIT gives the forces and stresses, and our own scripts fit the constants to them. Outside our DFT code they also relax the atoms, and they correct VASP's stress for its cutoff."}, "notes": ["VASP strained the relaxed crystal, in LAK."], "values": {"bulk_modulus_in_GPa": 156, "shear_modulus_in_GPa": 106, "Young's_modulus_in_GPa": 258}, "structure": {"cell": {"a": 8.145}, "sites": [["La", "2a", 0, 0, 0], ["Ru", "8c", 0.25, 0.25, 0.25], ["P", "24g", 0, 0.1413, 0.36]], "relaxed_in": "LAK", "starting_structure": "a calculated one from the Materials Project"}, "notes_on_the_results": {"notes": ["Elastic constants in GPa (atoms relaxed under strains of about 2%): C₁₁ = 286, C₁₂ = 90.3, C₄₄ = 111.", "A polycrystal, by Hill's mean: bulk modulus 156 GPa, shear modulus 106 GPa, Young's modulus 258 GPa, Poisson's ratio 0.22."]}, "run_times": {"this_calculation": ["The learned potential PET-OMat, finite-difference Hessian to precondition DFT's relaxation, 2 runs (17 atoms): 10 to 11 s each on 4 vCPUs (AMD EPYC).", "VASP, LAK relaxation in a fixed cell for the elastic constants, 2 runs (17 atoms, 8×8×8 k-mesh): 16 min (3 steps) and 28 min (4 steps) on 32 vCPUs.", "Together these used 24 vCPU-hours."]}}